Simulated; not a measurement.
{"series": "Knocking Hf, kicked with any ligands of its own, off bare monoclinic HfO₂(-111), along the normal, after a modification (O replaced by 2 F)", "what_changes": "the coverage, and with it the site", "about": "These values are gathered from the members' own records, and the series may have further members that aren't given here. A pair of members is compared in the methods that have both. The methods disagree on it if two put it in opposite orders, each by more than any stated margin, and it's otherwise too close to tell if one is within that margin. Signs are counted likewise. A percentage is null where the mean size is within the margin. Agreement between methods doesn't show that they're right.", "quantities": [{"quantity": "the least kick that takes it off, in eV", "methods_and_checks": ["Molecular dynamics in r²SCAN in VASP, on few k-points, with each threshold found to within 3%. Where surfaces are compared, each has one site, chosen for its few bonds to the host, and beside a foreign atom if any is. It needn't be the easiest site. A group's atoms all get the same velocity, and the threshold for a recoil of just one of them could be quite different. A sample was searched again in other functionals. Three thresholds in r²SCAN were checked against electron-beam damage. A threshold's largest part is the energy to free an atom, which was checked by 24 elements' cohesive energies, without zero-point or spin–orbit terms. In r²SCAN those are a mean of 0.36 eV (6%) off, and the differences between elements 0.51 eV (25%), of which 94% have the right sign. The three thresholds meet the marks that were set beforehand, and those differences miss theirs, of 20%. Neither check has a surface of this sort, so it's unchecked."], "members": [{"member": "none: Hf from atom 96, with 6 bonds to O", "note": "HfO₂ leaves. Its own record lists doubts.", "r²SCAN": 16.9}, {"member": "1 in the cell, or 0.8 per nm²: Hf from atom 98, with 7 bonds to F and O", "note": "HfF₂O leaves. After a weaker kick it comes back while moving fast sideways, and might then bounce off. Its own record lists doubts.", "r²SCAN": 20.2}, {"member": "4 in the cell, or 3.1 per nm²: Hf from atom 98, with 7 bonds to F and O", "note": "HfF₂O leaves. Its own record lists doubts.", "r²SCAN": 23.1}, {"member": "7 in the cell, or 5.3 per nm²: HfF from atom 92, with 7 bonds to F and O", "note": "HfF₃O leaves. Its own record lists doubts.", "r²SCAN": 19.6}, {"member": "14 in the cell, or 10.7 per nm²: HfF from atom 81, with 6 bonds to F", "note": "HfF₄ leaves. Its own record lists doubts.", "r²SCAN": 8.43}]}, {"quantity": "the frozen removal energy, in eV", "methods_and_checks": ["In VASP, on few k-points. The energy to take the kicked atoms far away with every atom frozen, theirs and the slab's, as single points on the r²SCAN structure. The slab and the free atoms are each neutral, and each the lowest that a few starting spins led to. The other methods start from r²SCAN's electronic states, and only rVV10 has long-range dispersion. Nothing relaxes, so it's more than a desorption energy. It can't be measured."], "members": [{"member": "none: Hf from atom 96, with 6 bonds to O", "note": "Its own record lists doubts.", "r²SCAN": 24.62, "r²SCAN+rVV10": 24.94, "PBEsol": 24.7, "RPBE": 22.29, "HSE06": 24.69}, {"member": "1 in the cell, or 0.8 per nm²: Hf from atom 98, with 7 bonds to F and O", "note": "Its own record lists doubts.", "r²SCAN": 25.57, "r²SCAN+rVV10": 25.9, "PBEsol": 25.48, "RPBE": 23.1, "HSE06": 25.58}, {"member": "4 in the cell, or 3.1 per nm²: Hf from atom 98, with 7 bonds to F and O", "note": "Its own record lists doubts.", "r²SCAN": 26.1, "r²SCAN+rVV10": 26.44, "PBEsol": 25.84, "RPBE": 23.42, "HSE06": 26.23}, {"member": "7 in the cell, or 5.3 per nm²: HfF from atom 92, with 7 bonds to F and O", "note": "Its own record lists doubts.", "r²SCAN": 20.7, "r²SCAN+rVV10": 21.06, "PBEsol": 20.13, "RPBE": 18.04, "HSE06": 20.82}, {"member": "14 in the cell, or 10.7 per nm²: HfF from atom 81, with 6 bonds to F", "note": "Its own record lists doubts.", "r²SCAN": 22.86, "r²SCAN+rVV10": 23.14, "PBEsol": 22.22, "RPBE": 20.18, "HSE06": 23.16}], "agreement": {"margin": 0.1, "all methods": {"on_each_member's_sign": {"agree": 5, "disagree": 0}, "on_each_pair's_order": {"agree": 10, "disagree": 0}}, "r²SCAN+rVV10 against r²SCAN": {"on_each_member's_sign": {"agree": 5, "disagree": 0}, "on_each_pair's_order": {"agree": 10, "disagree": 0}, "mean_difference": 0.326, "mean_absolute_difference_as_percent_of_the_mean_size": 1.4, "mean_absolute_difference_in_changes_between_members_as_percent_of_their_mean_size": 1.3}, "PBEsol against r²SCAN": {"on_each_member's_sign": {"agree": 5, "disagree": 0}, "on_each_pair's_order": {"agree": 10, "disagree": 0}, "mean_difference": -0.296, "mean_absolute_difference_as_percent_of_the_mean_size": 1.4, "mean_absolute_difference_in_changes_between_members_as_percent_of_their_mean_size": 14.2}, "RPBE against r²SCAN": {"on_each_member's_sign": {"agree": 5, "disagree": 0}, "on_each_pair's_order": {"agree": 10, "disagree": 0}, "mean_difference": -2.56, "mean_absolute_difference_as_percent_of_the_mean_size": 10.7, "mean_absolute_difference_in_changes_between_members_as_percent_of_their_mean_size": 6.7}, "HSE06 against r²SCAN": {"on_each_member's_sign": {"agree": 5, "disagree": 0}, "on_each_pair's_order": {"agree": 10, "disagree": 0}, "mean_difference": 0.126, "mean_absolute_difference_as_percent_of_the_mean_size": 0.5, "mean_absolute_difference_in_changes_between_members_as_percent_of_their_mean_size": 4.7}}}]}